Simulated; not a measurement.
{"formula": "MoGeSi", "space_group": "P4/nmm", "property": "orbital make-up of the electronic states", "method": {"name": "r²SCAN, with Löwdin's projections of the states", "program": "our DFT code", "known_error": "In our tests on 61 crystals, our DFT code and VASP agreed within 0.05 eV on a centre and 1 point on a share nine times in ten, but another choice of orbitals often changes a share by 10 to 60% of itself, and typically moves a centre by 0.1 eV, or by 0.3 for an early metal's d and 0.7 for a metal's p."}, "notes": ["Our DFT code projects the states on free atoms' orbitals, made orthogonal by Löwdin's method, and our own script averages over energy, so counts and shares are approximate.", "A shell's centre is the mean energy of the middle 80% of its filled states, over all its element's atoms, and its marks are the means around their 10% and 90% points. Its count includes its share of the bonds, so a formally empty shell has one too.", "Energies are from the Fermi level, and states are counted down to −17 eV. A shell may have gaps between its marks, so its centre is a mean and needn't be a level. Weight in a distant band can pull a mark far out, and the centre too.", "Densities of states are of both spins, and are converged to about 5%, except beside narrow peaks and in dips. Those at the Fermi level are averaged over about 0.1 eV, so beside a steep edge they take in its tail.", "The rest of the states lies in shells that aren't named, such as most elements' outer s, or in no orbital, as between the atoms. Most metals' empty p shells aren't projected on, so their neighbours' counts and shares take in part of that weight."], "values": {"filled_shells": {"Mo 4d": {"electrons_per_atom": 5.5, "centre_eV": -2.74, "lower_mark_eV": -6.7, "upper_mark_eV": -1.0}, "Ge 4s": {"electrons_per_atom": 1.3, "centre_eV": -8.62, "lower_mark_eV": -11.2, "upper_mark_eV": -4.3}, "Ge 4p": {"electrons_per_atom": 2.6, "centre_eV": -3.34, "lower_mark_eV": -8.1, "upper_mark_eV": -1.3}, "Si 3p": {"electrons_per_atom": 2.7, "centre_eV": -4.89, "lower_mark_eV": -10.1, "upper_mark_eV": -2.0}}, "states_at_the_fermi_level_per_eV_per_atom": 0.12, "mean_states_per_eV_per_atom_in_ranges_from_the_fermi_level": {"−1.5 to 0 eV": 0.39, "−0.3 to 0 eV": 0.12, "0 to 0.3 eV": 0.11, "0 to 1.5 eV": 0.3}, "shares_at_the_fermi_level_percent": {"Mo 4d": 76, "Ge 4p": 12, "Si 3p": 7, "Ge 4s": 1, "the rest": 3}, "states_at_the_fermi_level_per_eV_per_atom_of_its_element": {"Mo 4d": 0.27, "Ge 4s": 0.004, "Ge 4p": 0.041, "Si 3p": 0.026}}, "structure": {"origin_choice": 2, "cell": {"a": 3.421, "c": 7.686}, "sites": [["Mo", "2c", 0.25, 0.25, 0.2456], ["Ge", "2c", 0.25, 0.25, 0.6038], ["Si", "2a", 0.75, 0.25, 0]], "relaxed_in": "r²SCAN", "starting_structure": "a calculated one from the Alexandria database"}, "ground_state": {"method": "r²SCAN", "program": "our DFT code", "energy_above_hull_meV_per_atom": 0, "magnetic_order": "none"}, "notes_on_the_results": {"notes": ["Within 1.5 eV of the Fermi level the density of states, per eV and atom and averaged over about 0.1 eV, is highest (1.02) at the lower end of that range. Within 1.5 eV of the Fermi level it is lowest (0.093) at +0.40 eV."]}, "run_times": {"this_property": ["Our DFT code, r²SCAN single point with density of states (6 atoms, 500 k-points, 3,249-point k-mesh for the density of states): 27 s on 4 vCPUs (AMD EPYC)."]}}